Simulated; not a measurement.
{"formula": "MoBr3", "space_group": "P6_3/mcm", "property": "altermagnetism and spin splitting", "method": {"name": "r²SCAN+U+rVV10 (U = 2.7 eV on Mo)", "program": "dft", "known_error": "Its classing of a given order agreed with a second analysis for all 137 antiferromagnets in our tests, and r²SCAN overstated the largest splitting by 40% in the one metal that we set against photoemission (Yang et al., arXiv:2405.12575)."}, "notes": ["The remaining notes are on the crystal's structure and ground state.", "A real form can lie above another if it is made at high pressure or temperature. DFT can also misrank two forms, as r²SCAN puts rutile above anatase, and hcp Co above bcc.", "r²SCAN+U+rVV10 can choose the wrong magnetic order, or give one to a crystal that really has none."], "caution": "The crystal's structure or ground state is in some doubt; see the notes after the results.", "values": {"is_altermagnet": true, "largest_spin_moment_within_a_sphere_μB": 2.25, "wave_type": "g", "mean_splitting_in_the_top_1_eV_of_filled_states_eV": 0.022, "mean_splitting_in_the_bottom_1_eV_of_empty_states_eV": 0.05, "largest_splitting_in_those_filled_states_eV": 0.147, "is_clearly_below_other_sorts_of_order": true, "best_other_order_less_best_altermagnet_meV_per_magnetic_atom": 0.5}, "structure": {"cell": {"a": 6.557, "c": 6.422}, "sites": [["Mo", "2b", 0, 0, 0], ["Br", "6g", 0.3158, 0, 0.25]], "relaxed_in": "r²SCAN+U+rVV10 (U = 2.7 eV on Mo)", "starting_structure": "a calculated one from the Materials Project"}, "ground_state": {"method": "r²SCAN+U+rVV10", "program": "dft", "energy_above_hull_meV_per_atom": 31, "magnetic_order": "antiferromagnetic"}, "notes_on_the_results": {"notes": ["In the calculated order, spins are opposed in all of the Mo–Mo pairs at 3.21 Å. The real crystal's pattern can be another.", "It is an altermagnet, of g-wave type. No translation or inversion takes one spin's atoms to the other's, but a sixfold screw rotation does. So the two spins' bands are split, with a sign that changes across four surfaces through Γ. Of the orders that were searched, the best that isn't an altermagnet lies 0.5 meV per Mo higher. That compares the best order of each sort on the structure and k-points of the search's rougher runs, and so leaves out what each gains by relaxing. The two oppose about the same shares of the near pairs of spins, so a list of orders by those shares may show them as one. An order that alternates from cell to cell is no altermagnet. For each of the 3 distinct ways to double the cell, the one that is most like this order was also run, with no atom moved from this order's own relaxed structure. The lowest of those, which alternates across the (100) planes, lies 0.8 meV per Mo higher. The energy that is given for the best other order counts the lowest of the doubled cells too.", "The splittings leave out spin–orbit coupling, and are between each band and the same band of the other spin at its k-point. A mean splitting is over a mesh of 1,009 k-points that is skewed to keep off the planes where symmetry allows no splitting. The largest splitting found in the top 1 eV of the filled states is 0.15 eV, between −1.05 and −0.90 eV from the valence top, at a point near k = (0.25, 0.24, 0.37). Bands are paired in order of energy, which understates a splitting where they cross. Here k is in the reciprocal axes of the conventional cell.", "The remaining notes are on the crystal's structure and ground state.", "The crystal's relaxation moved far from the starting structure.", "The crystal lies 31 meV per atom above another structure of this formula, one built by analogy with a form of CrBr₃, in space group R-3.", "A U works against bonds between atoms of Mo or W, and favours moments in their place. In this crystal, atoms of Mo or W have moments, and their polyhedra share edges or faces. Not all such neighbours really bond. But if these do, their moments, their couplings and the gap may be false, and a form with shorter bonds may be more stable.", "The gap in r²SCAN+U+rVV10 may be too narrow, but a U on Mo or W can also open a gap in a crystal that is really a metal."]}, "run_times": {"this_property": ["r²SCAN+U+rVV10 single point with band energies (8 atoms, 6×6×6 k-mesh, bands at 504 k-points, spin-polarised): 27 s on 16 vCPUs (AMD EPYC).", "r²SCAN+U+rVV10 single point (8 atoms, 6×6×6 k-mesh, spin-polarised): 18 s on 4 vCPUs (AMD EPYC).", "r²SCAN+U+rVV10 single point, 3 runs (16 atoms, 108 k-points, spin-polarised): 9 to 17 s each on 16 vCPUs (AMD EPYC), summing to 40 s.", "Together these used 19 vCPU-minutes."]}}